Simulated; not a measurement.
{"formula": "SrBe2Si2O7", "space_group": "Pmn2_1", "property": "band gap", "method": {"name": "HSE06, without phonons or spin–orbit coupling, but for the values that name the coupling", "program": "dft"}, "notes": ["Coordinates of k are in the reciprocal axes of the conventional cell."], "values": {"band_gap_eV": 7.36, "gap_type": "indirect", "valence_top_at": "zone-boundary point k = (0.5, 0.5, 0.5)", "conduction_bottom_at": "Γ", "least_direct_gap_eV": 7.73, "least_direct_gap_at": "Γ", "band_gap_with_spin_orbit_eV": 7.35}, "structure": {"cell": {"a": 11.512, "b": 4.827, "c": 4.6}, "sites": [["Sr", "2a", 0, 0.1864, 0], ["Be", "4b", 0.2497, 0.8314, 0.0086], ["Si", "4b", 0.1273, 0.6718, 0.4956], ["O", "2a", 0, 0.788, 0.6118], ["O", "4b", 0.1309, 0.7257, 0.1503], ["O", "4b", 0.1345, 0.3469, 0.5725], ["O", "4b", 0.2272, 0.8589, 0.6537]], "relaxed_in": "r²SCAN", "starting_structure": "a guess, made by putting other elements into another crystal's structure, and relaxing or resizing it with learned potentials"}, "ground_state": {"method": "r²SCAN", "program": "dft", "energy_above_hull_meV_per_atom": 0, "band_gap_eV": 6.35, "magnetic_order": "none"}, "notes_on_the_results": {"notes": ["The gap with spin–orbit coupling is HSE06's, less the 0.01 eV that the coupling takes from the gap in r²SCAN on this structure."], "on_the_method": {"known_error": "In our tests on 19 crystals other than halides to which it gave over 6 eV, HSE06 missed the measured gap, mostly an edge of absorption, by 0.65 eV on average, and was usually too narrow."}}, "run_times": {"this_property": ["HSE06 single point with band energies (24 atoms, 24 k-points, bands at 4 k-points): 26 s on 16 vCPUs (Intel Xeon).", "r²SCAN+SOC single point with band energies (24 atoms, 40 k-points, with a search for the band edges over many further k-points): 85 s on 16 vCPUs (Intel Xeon).", "Together these used 30 vCPU-minutes.", "Of these, the runs added for a study of the band edges with spin–orbit coupling (methods run: r²SCAN+SOC) used 23 vCPU-minutes.", "A calculation may also rest on runs that weren't added for it."]}}